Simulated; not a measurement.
{"formula": "Al2O3", "space_group": "R-3c", "property": "relaxed structure and ground state", "method": {"name": "AM05", "program": "VASP 6.6.1", "in_general": "The crystal is relaxed with density functional theory in VASP, a plane-wave PAW code, using AM05, a GGA functional, with spin. DFT starts from a learned potential's guess (PET-MAD or PET-OMat) where that lies near the starting structure, and from the starting structure too where the guess goes far. A few collinear magnetic orders are tried wherever a moment survives, and the relaxation keeps the starting symmetry unless such an order lowers it. All this is at 0 K, for perfectly ordered crystals, without zero-point energy, spin–orbit coupling, a Hubbard U or long-range dispersion forces. VASP gives the energies, forces and stresses, and our own optimiser moves the atoms and the cell, with the stress corrected for the finite cutoff."}, "values": {"volume_Å3_per_atom": 8.58, "density_g_per_cm3": 3.95, "band_gap_eV": 6.12, "least_direct_gap_eV": 6.12, "magnetic_order": "none"}, "structure": {"cell": {"a": 4.776, "c": 13.027}, "sites": [["Al", "12c", 0, 0, 0.1481], ["O", "18e", 0.3059, 0, 0.25]], "relaxed_in": "AM05", "starting_structure": "a measured one from the Crystallography Open Database", "before_relaxation": {"space_group": "R-3c", "cell": {"a": 4.758, "c": 12.99}, "sites": [["Al", "12c", 0, 0, 0.1477], ["O", "18e", 0.3062, 0, 0.25]]}}, "measured": ["Measured at 298 K: a = 4.758 Å and c = 12.990 Å (Schreyer et al., Journal of Applied Crystallography, 2014; COD 2300448). The relaxed volume is 1.1% larger. In the measured cell, the relaxed fractional coordinates put every atom within 0.01 Å of its measured place."], "notes_on_the_results": {"notes": ["Relaxed Al₂O₃: space group R-3c, 10 atoms in the primitive cell, 8.58 Å³ per atom, 3.95 g/cm³", "Neighbours: Al has 6 O (3 at 1.86 and 3 at 1.97 Å) [AlO₆ octahedron, angles 80 to 101°]. O has 4 Al (2 at 1.86 and 2 at 1.97 Å). The shortest Al–Al distance is 2.66 Å.", "Elemental O couldn't be calculated in AM05, so there is no formation energy.", "Magnetism: no moments survive from a start with parallel spins.", "Band gap (AM05): 6.12 eV, direct, at Γ."]}, "run_times": {"this_calculation": ["VASP, AM05 single point, 2 runs (10 atoms): 13 s (4×4×4 k-mesh, spin-polarised, light settings) and 19 s (245 k-points) on 16 vCPUs (AMD EPYC).", "The learned potential PET-OMat, finite-difference Hessian to precondition DFT's relaxation (10 atoms): 11 s on 4 vCPUs (AMD EPYC).", "VASP, AM05 relaxation (10 atoms, 4×4×4 k-mesh, 3 steps): 33 s on 16 vCPUs (AMD EPYC).", "VASP, AM05 single point with band energies (10 atoms, 100 k-points, bands at 112 k-points): 37 s on 16 vCPUs (AMD EPYC).", "Together these used 28 vCPU-minutes."]}}